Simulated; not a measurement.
{"formula": "TiNiSb", "space_group": "F-43m", "property": "relaxed structure and ground state", "method": {"name": "PBEsol", "program": "dft", "in_general": "The crystal is relaxed with density functional theory in a plane-wave PAW code, using PBEsol, a GGA functional, with spin. DFT starts from a learned potential's guess (PET-MAD or PET-OMat) where that lies near the starting structure, and from the starting structure too where the guess goes far. A few collinear magnetic orders are tried wherever a moment survives, and the relaxation keeps the starting symmetry unless such an order lowers it. All this is at 0 K, for perfectly ordered crystals, without zero-point energy, spin–orbit coupling, a Hubbard U or long-range dispersion forces."}, "structure": {"cell": {"a": 5.872}, "sites": [["Ti", "4a", 0, 0, 0], ["Ni", "4c", 0.25, 0.25, 0.25], ["Sb", "4b", 0.5, 0.5, 0.5]], "relaxed_in": "PBEsol", "starting_structure": "a measured one from the Crystallography Open Database", "before_relaxation": {"space_group": "F-43m", "cell": {"a": 5.878}, "sites": [["Ti", "4a", 0, 0, 0], ["Ni", "4c", 0.25, 0.25, 0.25], ["Sb", "4b", 0.5, 0.5, 0.5]]}}, "values": {"volume_Å3_per_atom": 16.87, "density_g_per_cm3": 7.49, "formation_energy_eV_per_atom": -0.538, "band_gap_eV": 0.0, "magnetic_order": "none"}, "measured": ["Measured at an unlisted temperature: a = 5.878 Å (Acta Physica Polonica, A 44, 147, 1973; COD 1539550). The relaxed volume is 0.3% smaller."], "notes_on_the_results": {"notes": ["Relaxed TiNiSb: space group F-43m, 3 atoms in the primitive cell, 16.87 Å³ per atom, 7.49 g/cm³", "Neighbours: Ti has 4 Ni at 2.54 Å and 6 Sb at 2.94 Å. Ni has 4 Ti at 2.54 Å and 4 Sb at 2.54 Å. Sb has 4 Ni at 2.54 Å and 6 Ti at 2.94 Å.", "Formation energy: −0.538 eV per atom, from ω-Ti (space group P6/mmm; PBEsol puts this form 14 meV per atom lower than hcp Ti), ferromagnetic fcc Ni (space group Fm-3m) and rhombohedral Sb (space group R-3m).", "Magnetism: no moments. No lower state came from starting with parallel or opposed spins.", "Band gap (PBEsol): none, so it is a metal. The density of states at the Fermi level, averaged over about 0.1 eV, is 1.06 per eV per atom."]}, "run_times": {"this_calculation": ["PBEsol single point, 12 runs: from 2 s (3 atoms, 9×9×9 k-mesh, light settings) to 27 s (6 atoms, 432 k-points, spin-polarised, light settings) on 4 vCPUs, summing to 1.7 min.", "PBEsol relaxation, 2 runs (3 atoms): 13 s (9×9×9 k-mesh, 5 steps) and 26 s (16×16×16 k-mesh, 3 steps) on 4 vCPUs (Intel Xeon).", "PBEsol single point with band energies (3 atoms, 1,024 k-points, bands at 145 k-points): 7 s on 4 vCPUs (AMD EPYC).", "Together these used 10 vCPU-minutes."]}}